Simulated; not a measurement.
{"material": "amorphous Ti₄₃Nb₃₈Ge₁₉ oxide", "family": "optical oxide films and glasses", "design": {"base": "Ti", "second": "Nb", "second_percent": 38, "third": "Ge", "third_percent": 19, "fourth": null, "fourth_percent": 0}, "nominal_atomic_percent": {"Ge": 5.96, "Nb": 11.91, "O": 68.65, "Ti": 13.48}, "method": "One cell of this glass, which learned potentials quenched from the melt and DFT then relaxed. One cell's values scatter about the glass's. Springs kept the hot anions from pairing. So fast a quench leaves more disorder than a real glass has, and the composition may really crystallise or unmix. VASP then calculated the cells in r²SCAN+rVV10 at one k-point, without spin. A cell counts as relaxed if no force is over 0.15 eV/Å. A learned potential proposes how the ions follow a strain or a field, and directions in which it slides are pinned. That can leave one cell's modulus a fifth too high. The moduli are Voigt's averages, an upper bound. Neighbours are counted within 1.32 times the cation's usual distance to its three nearest anions, and their means are over the cations. The mean bond length averages each kind of bond's median. The formation energy is from the elements' crystals and molecules, whose runs had their own cutoff and k-meshes, with no correction. The electrons' responses are plain r²SCAN's. The spectrum is of independent electrons on a finer mesh, with the empty bands raised by HSE06's shift. Tauc's line is fitted where α is 30,000 to 200,000 per cm, and no gap is given where it ends well below the cells' lowest transitions. The index is at 633 nm, from ε∞ in a finite field, with that spectrum's dispersion.", "check_against_measurements": {"summary": "Against measurements on dense films and bulk glasses of oxides and oxynitrides, this method's mean error, and its root-mean-square error in a change, were: density 1% low and 5% (45 cases); Young's modulus 18% low and 21% (29 cases); index 1% high and 3% (34 cases); dielectric constant κ 3% low and 37% (76 cases); Tauc gap 13% low and 23% (31 cases, and 1 with no value). Over amorphous materials of all sorts, they were 1% high and 2% for 50 bond lengths, and 1% high and 13% for 53 coordination numbers. No formation energy or thermal conductivity was compared.", "properties": {"density": {"bar": "met", "least_change_taken_as_resolved": "12%"}, "Young's modulus": {"bar": "missed, with an error in a change of 21% (23% among films), against a bar of 11% and 64% for predicting no change", "least_change_taken_as_resolved": "26%"}, "refractive index": {"bar": "missed, with an error in a change of 4.1% among films, against a bar of 3.5% and 19% for predicting no change", "least_change_taken_as_resolved": "7%"}, "dielectric constant κ": {"bar": "missed, with an error in a change of 37% (45% among films), against a bar of 15% and 90% for predicting no change", "least_change_taken_as_resolved": "57%"}, "Tauc gap": {"bar": "missed, with an error in a change of 23%, against a bar of 9% and 39% for predicting no change", "least_change_taken_as_resolved": "26%"}, "mean bond length": {"bar": "missed, with an error in a change of 2.7% among films, against a bar of 2% and 22% for predicting no change", "least_change_taken_as_resolved": "4%"}, "mean coordination number": {"bar": "missed, with an error in a change of 13% (15% among films), against a bar of 10% and 69% for predicting no change", "least_change_taken_as_resolved": "17%"}}}, "atoms_in_the_cell": {"Ge": 6, "Nb": 12, "O": 68, "Ti": 13}, "density_g_per_cm3": 3.958, "youngs_modulus_gpa": 71.828, "mean_coordination": 5.129, "mean_bond_length_angstrom": 1.899, "formation_energy_ev_per_atom": -2.818, "static_dielectric_constant": 17.144, "refractive_index": 2.108, "tauc_gap_ev": 4.276, "bulk_modulus_gpa": 58.556, "shear_modulus_gpa": 27.721, "electronic_dielectric_constant": 4.229, "hse06_gap_between_levels_at_gamma_ev": 4.475, "failures": [], "structure_from_the_learned_potential": {"cubic_cell_side_angstrom": 11.101, "positions_angstrom": {"Ge": [[3.802, 1.61, 5.333], [8.912, 7.871, 0.041], [5.228, 0.739, 1.295], [7.995, 6.306, 2.698], [0.966, 2.505, 4.095], [0.464, 0.207, 2.068]], "Nb": [[8.061, 11.008, 10.423], [5.288, 7.312, 6.41], [1.274, 4.767, 10.977], [5.866, 10.241, 4.32], [7.977, 0.187, 6.997], [6.435, 2.802, 9.871], [8.806, 3.627, 4.615], [10.326, 6.173, 6.678], [2.875, 2.41, 8.323], [9.484, 3.531, 9.365], [1.985, 5.805, 3.166], [2.634, 5.708, 8.075]], "O": [[6.379, 0.322, 2.549], [7.353, 3.806, 5.64], [0.968, 9.799, 8.846], [7.83, 9.267, 0.096], [8.221, 7.341, 4.097], [6.051, 6.261, 10.1], [2.056, 4.113, 9.236], [5.455, 9.155, 5.812], [4.389, 0.293, 4.365], [4.306, 2.62, 9.873], [2.095, 3.278, 0.588], [1.107, 5.683, 7.073], [9.626, 10.76, 9.551], [8.239, 2.024, 9.923], [10.142, 4.065, 7.75], [4.373, 2.201, 1.72], [3.522, 6.838, 6.617], [10.707, 2.006, 9.112], [6.078, 2.749, 7.955], [10.515, 4.34, 10.725], [0.435, 0.199, 0.326], [4.04, 10.621, 0.998], [6.703, 0.446, 5.754], [4.702, 3.091, 5.187], [8.604, 6.992, 9.717], [8.879, 1.79, 7.015], [5.227, 8.942, 3.19], [1.188, 9.415, 5.681], [9.045, 6.863, 1.444], [10.113, 11.004, 2.988], [3.798, 1.319, 7.073], [6.371, 6.378, 2.107], [8.605, 0.667, 0.987], [3.804, 5.545, 2.991], [2.723, 7.907, 2.924], [10.627, 2.524, 5.127], [9.212, 9.964, 6.323], [7.873, 10.027, 3.923], [8.447, 2.028, 3.648], [3.536, 5.252, 0.135], [10.003, 5.079, 5.196], [5.939, 3.777, 0.225], [10.634, 8.59, 3.395], [1.657, 10.109, 2.6], [11.034, 7.822, 8.086], [1.307, 6.343, 9.743], [6.022, 5.569, 7.115], [7.152, 10.928, 8.634], [1.502, 4.133, 3.845], [3.61, 7.059, 9.087], [8.667, 6.165, 7.367], [4.434, 7.823, 1.026], [2.142, 1.496, 4.828], [8.425, 4.662, 3.084], [2.142, 8.711, 11.072], [5.531, 6.759, 4.643], [0.087, 0.301, 7.251], [0.717, 1.89, 2.493], [7.721, 4.33, 9.309], [1.214, 6.837, 4.497], [3.806, 4.242, 7.523], [2.077, 1.158, 9.393], [6.185, 0.98, 10.898], [1.114, 5.832, 1.487], [10.22, 7.871, 5.833], [10.566, 8.414, 10.982], [1.448, 2.704, 7.146], [6.471, 7.861, 7.874]], "Ti": [[7.238, 6.415, 8.653], [0.79, 8.171, 9.837], [3.07, 9.136, 1.391], [9.226, 8.766, 4.495], [11.08, 9.418, 7.052], [4.462, 6.718, 10.644], [8.374, 0.464, 2.761], [1.241, 8.667, 4.004], [10.844, 2.028, 7.107], [4.009, 3.412, 0.408], [4.919, 7.075, 2.909], [0.413, 0.318, 9.634], [5.626, 3.838, 6.615]]}}, "structure_relaxed_by_dft": {"cubic_cell_side_angstrom": 11.101, "positions_angstrom": {"Ge": [[3.798, 1.612, 5.32], [8.922, 7.874, 0.059], [5.223, 0.741, 1.301], [8.014, 6.3, 2.709], [0.962, 2.521, 4.088], [0.464, 0.216, 2.062]], "Nb": [[8.061, 11.012, 10.412], [5.289, 7.291, 6.414], [1.279, 4.773, 10.972], [5.876, 10.23, 4.319], [7.982, 0.202, 7.009], [6.431, 2.807, 9.877], [8.795, 3.617, 4.62], [10.327, 6.158, 6.676], [2.89, 2.407, 8.338], [9.48, 3.534, 9.358], [1.99, 5.825, 3.163], [2.639, 5.7, 8.071]], "O": [[6.377, 0.308, 2.548], [7.348, 3.801, 5.66], [0.982, 9.799, 8.833], [7.842, 9.277, 0.108], [8.212, 7.329, 4.118], [6.02, 6.26, 10.092], [2.05, 4.102, 9.223], [5.512, 9.128, 5.802], [4.389, 0.276, 4.377], [4.296, 2.637, 9.895], [2.106, 3.283, 0.582], [1.112, 5.69, 7.068], [9.62, 10.756, 9.52], [8.245, 2.033, 9.926], [10.16, 4.061, 7.742], [4.374, 2.207, 1.731], [3.521, 6.807, 6.587], [10.712, 2.011, 9.11], [6.073, 2.737, 7.961], [10.518, 4.339, 10.718], [0.427, 0.192, 0.318], [4.04, 10.613, 1.004], [6.72, 0.446, 5.75], [4.701, 3.094, 5.173], [8.597, 6.966, 9.754], [8.879, 1.807, 7.027], [5.223, 8.922, 3.198], [1.188, 9.414, 5.691], [9.084, 6.885, 1.479], [10.122, 11.011, 3.003], [3.797, 1.329, 7.065], [6.398, 6.376, 2.088], [8.611, 0.678, 0.983], [3.804, 5.539, 2.926], [2.706, 7.9, 2.924], [10.623, 2.535, 5.134], [9.198, 9.962, 6.324], [7.875, 10.024, 3.914], [8.432, 2.018, 3.661], [3.519, 5.271, 0.085], [9.992, 5.087, 5.187], [5.941, 3.801, 0.223], [10.626, 8.597, 3.408], [1.655, 10.107, 2.591], [11.008, 7.824, 8.1], [1.307, 6.339, 9.733], [6.017, 5.561, 7.134], [7.13, 10.966, 8.648], [1.505, 4.152, 3.845], [3.592, 7.079, 9.053], [8.671, 6.145, 7.387], [4.423, 7.808, 1.049], [2.134, 1.495, 4.82], [8.426, 4.645, 3.08], [2.154, 8.69, 11.066], [5.523, 6.733, 4.645], [0.061, 0.299, 7.25], [0.716, 1.907, 2.48], [7.713, 4.325, 9.308], [1.203, 6.848, 4.514], [3.816, 4.226, 7.531], [2.077, 1.143, 9.388], [6.189, 0.99, 10.906], [1.125, 5.839, 1.488], [10.206, 7.867, 5.844], [10.572, 8.433, 10.974], [1.462, 2.703, 7.138], [6.483, 7.848, 7.881]], "Ti": [[7.239, 6.4, 8.66], [0.79, 8.171, 9.819], [3.057, 9.133, 1.397], [9.219, 8.764, 4.514], [11.075, 9.427, 7.055], [4.438, 6.755, 10.627], [8.382, 0.462, 2.757], [1.234, 8.663, 4.011], [10.859, 2.049, 7.108], [4.016, 3.441, 0.431], [4.94, 7.058, 2.894], [0.407, 0.317, 9.619], [5.623, 3.827, 6.617]]}}, "run_times": ["melt and quench on the learned potential PET-MAD-S 1.6 (with VASP's single points, to correct its pressure), 6 runs (99 to 102 atoms): 8,133 to 9,886 s each on 4 vCPUs (AMD EPYC).", "r²SCAN+rVV10 relaxation in VASP, 6 runs (99 to 102 atoms): 585 to 2,687 s each on 16 vCPUs (AMD EPYC).", "r²SCAN response to a field in VASP, 4 runs (99 to 102 atoms): 1,960 to 4,934 s each on 16 vCPUs (AMD EPYC, Intel Xeon).", "r²SCAN response to a field in VASP (again, by damped steps, as the Born charges had missed their sum rule) (99 atoms): 5,835 s on 16 vCPUs (AMD EPYC).", "r²SCAN+rVV10 force constants in VASP, 4 runs (99 to 102 atoms): 1,033 to 2,098 s each on 16 vCPUs (AMD EPYC, Intel Xeon).", "r²SCAN+rVV10 elastic constants in VASP, 6 runs (99 to 102 atoms): 2,124 to 3,915 s each on 16 vCPUs (AMD EPYC, Intel Xeon).", "HSE06 levels in VASP, 4 runs (99 to 102 atoms): 323 to 449 s each on 16 vCPUs (AMD EPYC, Intel Xeon).", "r²SCAN optical spectrum in VASP, 4 runs (99 to 102 atoms): 631 to 1,156 s each on 16 vCPUs (AMD EPYC, Intel Xeon)."]}